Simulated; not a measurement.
{"formula": "TbOsGa3", "space_group": "Pm-3m", "property": "optical response and colour of a metal", "method": {"name": "r²SCAN", "program": "our DFT code", "known_error": "In our tests on 21 metals, its reflectance near 633 nm missed the measured one by 4 percentage points in the median, but by 19 to 28 in copper, TiN and AuAl₂, and in an earlier test by 38 in VN."}, "notes": ["The spectrum is that of independent particles, without local fields or spin–orbit coupling. The free electrons' damping isn't calculated, but taken as 0.1 eV. The transitions between bands are smeared by 0.1 eV, and their lifetimes, which would smooth peaks and dips, are left out.", "A reflectance is a flat surface's at normal incidence, and the colour is that of its mirror reflection in daylight. They and ε are means over polarisations. The film is free-standing and has that mean ε, and the sunlight is AM1.5G. The sphere is far smaller than the wavelength, and a value for a range is a mean over photon energy.", "The lowest plasmon is taken as the first energy at which ε₁ rises through zero with an ε₂ under 2, or under 5 if that zero is sharp. The strongest peak of energy loss can lie far higher. Over 8 eV ε₁ often grazes zero, so the plasmon can be many eV wide, and another zero could have counted. Its energy hasn't been tested against measurement.", "The remaining notes are on the crystal's structure and ground state.", "The ground state's values with spin–orbit coupling are our DFT code's without it, plus the changes that VASP finds in r²SCAN, since our DFT code can't add it with our PAW files that hold 4f electrons in the core."], "structure": {"cell": {"a": 6.395}, "sites": [["Tb", "3c", 0, 0.5, 0.5], ["Os", "3d", 0.5, 0, 0], ["Ga", "1b", 0.5, 0.5, 0.5], ["Ga", "8g", 0.2089, 0.2089, 0.2089]], "relaxed_in": "r²SCAN", "starting_structure": "a measured one from the Crystallography Open Database"}, "values": {"unscreened_plasma_energy_of_free_electrons_eV": 3.55, "lowest_plasmon_eV": 16.17, "interband_onset_eV": null, "reflectance_percent": {"450 nm": 53, "550 nm": 49, "633 nm": 51, "650 nm": 51}, "permittivity_at_633_nm": {"ε1": 7.9, "ε2": 22}, "interband_ε2": {"0.5 eV": 42, "0.75 eV": 24, "1 eV": 16, "1.25 eV": 16, "1.5 eV": 18, "2 eV": 22, "3 eV": 15, "5 eV": 11}, "colour_CIELAB": {"L*": 76, "a*": 0, "b*": -2, "C*": 2}, "sunlight_absorbed_by_an_opaque_piece_percent": 49, "daylight_through_a_10_nm_film_percent": 21, "absorption_of_a_small_sphere_in_water_um2_per_um3": {"400 to 700 nm": 12, "700 to 1350 nm": 5.5}, "mean_interband_ε2_from_800_to_2500_nm": 21}, "ground_state": {"method": "r²SCAN", "program": "our DFT code", "energy_above_hull_meV_per_atom": 8, "magnetic_order_without_4f_moments": "none"}, "notes_on_the_results": {"notes": ["Our DFT code found the electrons' ground state again for the spectrum, with its own PAW datasets, at the structure that an earlier build had relaxed. The spectrum's ε₁ includes, at each photon energy, the part from the empty bands above those that are summed, and from the atoms' cores where their datasets allow that.", "The mean ε₁ first rises through zero at 1.01 eV, but with an ε₂ of 17 that is too damped to count as a plasmon. The lowest zero that is sharp, or has little loss, is the plasmon at 16.17 eV.", "Up to 8 eV, the mean ε₂ of the transitions between bands has local peaks of 23 at 2.5 eV and 16 at 4.2 eV. It is already over 1 at 0.3 eV, the lowest energy that is looked at, so no onset is given. A clear window, in which it stays under 1 just above the plasmon, is looked for only where the plasmon lies under 5 eV.", "Between 0.5 and 5 eV, a small sphere of it in water absorbs with its most prominent peak at 1.05 eV, where its cross-section for each volume is 6.1 μm² per μm³ and ε is 1.9 + 17i. By 5 eV that cross-section has risen further, to 47. The sphere's plasmon needs ε₁ near −3.5 and a small ε₂.", "The 4f electrons of Tb are held in the core, so their absorption is missing.", "ε₁ only grazes zero at the plasmon of 16.17 eV, so a small change in ε₁ would remove that crossing. At energies just above the plasmon it stays under 0.03, and it turns negative again at 16.52 eV. Its widest positive stretch after that is from 16.94 eV to the spectrum's end, at 24.00 eV.", "The remaining notes are on the crystal's structure and ground state.", "Tb is calculated as trivalent, with its 4f electrons held in the core, so their moment and levels are left out. For the structure and ground state, its PAW file is pslibrary's, regenerated with an added f projector that was set by agreement with VASP."]}, "run_times": {"this_property": ["Our DFT code, r²SCAN single point with independent-particle optics (15 atoms, 256 k-points, 110 empty bands, k·p interpolation between the k-points): 50 s on 16 vCPUs (Intel Xeon)."]}}